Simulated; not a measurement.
{"formula": "Ba3Cu9Zn2", "space_group": "Immm", "property": "relaxed structure and formation energy", "method": {"name": "r²SCAN", "program": "dft", "known_error": "On alloys and other crystals with few anions or none in our tests, it missed measured formation enthalpies by 0.05 eV per atom and volumes by 1.5% on average. Its competing phases and elements may have used any of our builds. Put on one zero, their energies agreed within 0.13 meV per atom in nine of ten, but about one magnetic run in fifty ended in another state."}, "notes": ["A learned potential took the relaxation's first steps, and DFT finished it. No distortion of lower symmetry was looked for, except any that an order of spins or orbitals brings, so the crystal may be unstable against one.", "The hull is built from a list of measured and predicted phases of these elements, in the same method. Most of those were relaxed by a learned potential and then loosely by DFT, which in a few left the potential's cell as it was.", "In our tests the cohesive energies of 22 transition metals missed by 0.4 eV per atom on average, and a compound carries its elements' errors in proportion.", "The states at the Fermi level are averaged over about 0.1 eV.", "A label such as Ba1 counts that element's sites, in the structure's order.", "The formation energy is relative to bcc Ba, fcc Cu and hcp Zn.", "Our list of phases has no other structure of this formula, so none was compared."], "values": {"formation_energy_eV_per_atom": -0.035, "energy_above_hull_meV_per_atom": 47, "cohesive_energy_eV_per_atom": 3.19, "band_gap_eV": 0.0, "states_at_fermi_level_per_eV_per_atom": 0.37, "unenhanced_sommerfeld_coefficient_mJ_per_K2_per_mol_of_atoms": 0.88, "density_g_per_cm3": 6.69, "volume_Å3_per_atom": 19.77, "magnetic_order": "none", "dimensions_of_bonding": 3, "is_polar": false, "nearest_neighbours_Å": {"Cu–Zn": 2.48, "Cu–Cu": 2.5, "Ba–Cu": 2.99}, "neighbours": {"Ba1": "12 Cu (4 at 3.29 and 8 at 3.95 Å), 4 Zn at 3.57 Å and 4 Ba (2 at 3.74 and 2 at 4.22 Å)", "Ba2": "12 Cu at 2.99 to 3.35 Å, 2 Zn at 3.45 Å and 1 Ba at 3.74 Å", "Cu1": "4 Cu at 2.57 Å, 4 Zn at 3.18 Å and 4 Ba at 3.27 Å", "Cu2": "2 Zn at 2.48 Å, 5 Cu (1 at 2.50, 2 at 2.53 and 2 at 2.57 Å) and 3 Ba (1 at 3.29 and 2 at 3.30 Å)", "Cu3": "5 Cu (1 at 2.50, 2 at 2.53 and 2 at 2.60 Å), 1 Zn at 2.53 Å and 5 Ba (1 at 2.99, 2 at 3.35 and 2 at 3.95 Å)", "Zn": "8 Cu (4 at 2.48, 2 at 2.53 and 2 at 3.18 Å) and 4 Ba (2 at 3.45 and 2 at 3.57 Å)"}, "lowest_mixture_of_other_formulas": [{"formula": "BaCu2Zn", "space_group": "R-3m", "share_of_atoms": 0.571, "formation_energy_eV_per_atom": -0.129, "structure_is_from": "Alexandria"}, {"formula": "BaCu3", "space_group": "R-3m", "share_of_atoms": 0.229, "formation_energy_eV_per_atom": -0.028, "structure_is_from": "Alexandria"}, {"formula": "BaCu13", "space_group": "Fm-3c", "share_of_atoms": 0.2, "formation_energy_eV_per_atom": -0.011, "structure_is_from": "the Materials Project"}], "energy_above_that_mixture_meV_per_atom": 47}, "structure": {"cell": {"a": 4.225, "b": 10.509, "c": 12.469}, "sites": [["Ba", "2a", 0, 0, 0], ["Ba", "4i", 0, 0, 0.2997], ["Cu", "2d", 0.5, 0, 0.5], ["Cu", "8l", 0, 0.2879, 0.1032], ["Cu", "8l", 0, 0.2847, 0.3033], ["Zn", "4h", 0, 0.2264, 0.5]], "relaxed_in": "r²SCAN", "before_relaxation": {"source": "a calculated one from the Alexandria database", "space_group": "Immm", "cell": {"a": 4.295, "b": 10.585, "c": 12.627}, "sites": [["Ba", "2a", 0, 0, 0], ["Ba", "4i", 0, 0, 0.301], ["Cu", "2d", 0.5, 0, 0.5], ["Cu", "8l", 0, 0.2877, 0.1037], ["Cu", "8l", 0, 0.2886, 0.3037], ["Zn", "4h", 0, 0.2277, 0.5]]}}, "notes_on_the_results": {"notes": ["The relaxed crystal is itself among the listed phases, one from Alexandria.", "No lower state came from starting with parallel spins."]}, "run_times": {"relaxation_and_ground_state": ["The learned potential PET-MAD, first guess at the structure, which DFT may not use (14 atoms): 9 s on 4 vCPUs (AMD EPYC).", "r²SCAN single point, 2 runs (14 atoms): 28 s (135 k-points, light settings) and 40 s (40 k-points, spin-polarised) on 4 vCPUs (Intel Xeon).", "r²SCAN single point, 3 runs (14 atoms): from 9 s to 21 s (both of those: 135 k-points, spin-polarised, light settings) on 16 vCPUs, summing to 47 s.", "r²SCAN relaxation, 2 runs (14 atoms): 9 s (135 k-points, 5 steps) and 12 s (324 k-points, 4 steps) on 16 vCPUs (AMD EPYC).", "r²SCAN single point with band energies (14 atoms, 160 k-points, bands at 135 k-points): 37 s on 16 vCPUs (Intel Xeon).", "Together these used 33 vCPU-minutes."]}}